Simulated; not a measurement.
{"formula": "Ba2Sr(BO3)2", "space_group": "C2/m", "property": "relaxed structure and formation energy", "method": {"name": "r²SCAN", "program": "dft", "known_error": "On oxides and halides in our tests, it missed measured formation enthalpies by 0.07 eV per atom and volumes by 1% on average. Its competing phases and elements may have used any of our builds. Put on one zero, their energies agreed within 0.13 meV per atom in nine of ten, but about one magnetic run in fifty ended in another state."}, "notes": ["A learned potential took the relaxation's first steps, and DFT finished it. No distortion of lower symmetry was looked for, except any that an order of spins or orbitals brings, so the crystal may be unstable against one.", "The hull is built from a list of measured and predicted phases of these elements, in the same method. Most of those were relaxed by a learned potential and then loosely by DFT, which in a few left the potential's cell as it was.", "A label such as O1 counts that element's sites, in the structure's order.", "The formation energy is relative to bcc Ba, fcc Sr (ferromagnetic in r²SCAN, unlike the real metal; the moments lower that metal by about 8 meV per Sr atom), α-rhombohedral B and O₂ molecules.", "Our list of phases has no other structure of this formula, so none was compared.", "The gap in r²SCAN is typically 20 to 30% too narrow, by our tests."], "structure": {"cell": {"a": 9.827, "b": 5.492, "c": 6.896, "beta": 119.61}, "sites": [["Ba", "4i", 0.2063, 0, 0.683], ["Sr", "2a", 0, 0, 0], ["B", "4i", 0.4485, 0, 0.2555], ["O", "4i", 0.2882, 0, 0.1666], ["O", "8j", 0.0303, 0.2825, 0.2946]], "relaxed_in": "r²SCAN", "before_relaxation": {"source": "a calculated one, made by putting other elements into a structure from the Materials Project or the Crystallography Open Database and relaxing it with the learned potential PET-OMat", "space_group": "C2/m", "cell": {"a": 9.927, "b": 5.542, "c": 7.039, "beta": 119.95}, "sites": [["Ba", "4i", 0.2058, 0, 0.6856], ["Sr", "2a", 0, 0, 0], ["B", "4i", 0.45, 0, 0.2533], ["O", "4i", 0.2894, 0, 0.1628], ["O", "8j", 0.0321, 0.2826, 0.2933]]}}, "values": {"formation_energy_eV_per_atom": -3.052, "energy_above_hull_meV_per_atom": 0, "cohesive_energy_eV_per_atom": 6.26, "band_gap_eV": 4.24, "gap_is_direct": true, "least_direct_gap_eV": 4.24, "density_g_per_cm3": 4.93, "volume_Å3_per_atom": 14.71, "magnetic_order": "none", "dimensions_of_bonding": 3, "is_polar": false, "nearest_neighbours_Å": {"B–O": 1.38, "Sr–O": 2.45, "Ba–O": 2.78}, "neighbours": {"Ba": "9 O at 2.78 to 3.02 Å", "Sr": "6 O (4 at 2.45 and 2 at 2.48 Å) [SrO₆ octahedron, angles 78 to 102°]", "B": "3 O (1 at 1.38 and 2 at 1.39 Å)", "O1": "1 B at 1.38 Å, 1 Sr at 2.48 Å and 3 Ba (2 at 2.93 and 1 at 3.02 Å)", "O2": "1 B at 1.39 Å, 1 Sr at 2.45 Å and 3 Ba (1 at 2.78, 1 at 2.83 and 1 at 2.86 Å)"}, "shortest_distances_of_other_pairs_Å": {"Ba–B": 3.2, "Ba–Ba": 3.56, "Ba–Sr": 3.64}, "lowest_mixture_of_other_formulas": [{"formula": "Ba3(BO3)2", "space_group": "C2/c", "share_of_atoms": 0.667, "formation_energy_eV_per_atom": -3.026, "structure_is_from": "our own calculations"}, {"formula": "Sr3(BO3)2", "space_group": "R-3c", "share_of_atoms": 0.333, "formation_energy_eV_per_atom": -3.097, "structure_is_from": "the Materials Project"}], "energy_above_that_mixture_meV_per_atom": -2}, "notes_on_the_results": {"notes": ["Through its 9 O, Ba shares faces with 1 Ba and 1 Sr, edges with 4 Ba, 3 Sr and 3 B, and corners with 6 Ba and 3 B. Through its 6 O, Sr shares faces with 2 Ba, edges with 6 Ba, and corners with 6 B. Through its 3 O, B shares edges with 3 Ba, and corners with 3 Ba and 3 Sr.", "The relaxed crystal is itself among the listed phases, one from OQMD.", "No moments survive from a start with parallel spins.", "The band gap is direct, at Γ."]}, "run_times": {"relaxation_and_ground_state": ["The learned potential PET-MAD, first guess at the structure, which DFT may not use (11 atoms): 13 s on 4 vCPUs (AMD EPYC).", "r²SCAN single point, 2 runs (11 atoms): 14 s (60 k-points, spin-polarised) and 18 s (240 k-points) on 4 vCPUs (AMD EPYC).", "r²SCAN relaxation (11 atoms, 60 k-points, 6 steps): 15 s on 4 vCPUs (AMD EPYC).", "r²SCAN single point with band energies, 2 runs (11 atoms, 60 k-points): 10 s (bands at 5 k-points) and 27 s (bands at 106 k-points) on 4 vCPUs (AMD EPYC).", "Together these used 6.5 vCPU-minutes."]}}